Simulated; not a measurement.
{"material": "amorphous Si₈₅Ge₁₅ oxide", "family": "silicate glasses and oxynitrides", "design": {"base": "Si", "second": "Ge", "second_percent": 15, "third": null, "third_percent": 0, "fourth": null, "fourth_percent": 0, "nitrogen": 0}, "nominal_atomic_percent": {"Ge": 5.0, "O": 66.67, "Si": 28.33}, "method": "One cell of this glass, which learned potentials quenched from the melt and DFT then relaxed. One cell's values scatter about the glass's. Springs kept the hot anions from pairing. So fast a quench leaves more disorder than a real glass has, and the composition may really crystallise or unmix. VASP then calculated the cells in r²SCAN+rVV10 at one k-point, without spin. A learned potential proposes how the ions follow a strain or a field, and directions in which it slides are pinned. That can leave one cell's modulus a fifth too high. The moduli are Voigt's averages, an upper bound. Neighbours are counted within 1.32 times the cation's usual distance to its three nearest anions, and their means are over the cations. The mean bond length averages each kind of bond's median. The formation energy is from the elements' crystals and molecules, with no correction. The electrons' responses are plain r²SCAN's. The spectrum is of independent electrons on a finer mesh, with the empty bands raised by HSE06's shift. Tauc's line is fitted where α is 30,000 to 100,000 per cm, and no gap is given where it ends well below the cells' lowest transitions. The index is at 633 nm, from ε∞ in a finite field, with that spectrum's dispersion.", "check_against_measurements": {"summary": "Against measurements on dense films and bulk glasses of oxides and oxynitrides, this method's mean error, and its root-mean-square error in a change, were: density 1% low and 5% (45 cases); Young's modulus 18% low and 21% (29 cases); index 1% high and 3% (34 cases); dielectric constant κ 3% low and 37% (76 cases); Tauc gap 13% low and 23% (31 cases, and 1 with no value). Over amorphous materials of all sorts, they were 1% high and 2% for 50 bond lengths, and 1% high and 13% for 53 coordination numbers. No formation energy or thermal conductivity was compared.", "properties": {"density": {"bar": "met", "least_change_taken_as_resolved": "12%"}, "Young's modulus": {"bar": "missed, with an error in a change of 21% (23% among films), against a bar of 11% and 64% for predicting no change", "least_change_taken_as_resolved": "26%"}, "refractive index": {"bar": "missed, with an error in a change of 4.1% among films, against a bar of 3.5% and 19% for predicting no change", "least_change_taken_as_resolved": "7%"}, "dielectric constant κ": {"bar": "missed, with an error in a change of 37% (45% among films), against a bar of 15% and 90% for predicting no change", "least_change_taken_as_resolved": "57%"}, "Tauc gap": {"bar": "missed, with an error in a change of 23%, against a bar of 9% and 39% for predicting no change", "least_change_taken_as_resolved": "26%"}, "mean bond length": {"bar": "missed, with an error in a change of 2.7% among films, against a bar of 2% and 22% for predicting no change", "least_change_taken_as_resolved": "4%"}, "mean coordination number": {"bar": "missed, with an error in a change of 13% (15% among films), against a bar of 10% and 69% for predicting no change", "least_change_taken_as_resolved": "17%"}}}, "atoms_in_the_cell": {"Ge": 5, "O": 66, "Si": 28}, "density_g_per_cm3": 2.318, "youngs_modulus_gpa": 58.256, "mean_coordination": 4.061, "mean_bond_length_angstrom": 1.641, "formation_energy_ev_per_atom": -2.783, "static_dielectric_constant": 3.879, "refractive_index": 1.461, "tauc_gap_ev": 5.947, "bulk_modulus_gpa": 32.74, "shear_modulus_gpa": 24.204, "electronic_dielectric_constant": 2.112, "hse06_gap_between_levels_at_gamma_ev": 6.297, "failures": [], "structure_from_the_learned_potential": {"cubic_cell_side_angstrom": 11.68, "positions_angstrom": {"Ge": [[3.494, 6.346, 8.198], [6.712, 7.368, 11.151], [7.56, 8.518, 2.509], [4.481, 5.521, 11.04], [2.883, 1.707, 4.111]], "O": [[2.067, 8.441, 1.307], [2.36, 9.926, 6.253], [4.718, 3.782, 10.578], [2.809, 5.124, 7.152], [0.285, 9.511, 11.182], [10.031, 5.766, 2.653], [2.89, 2.79, 0.585], [5.465, 10.818, 9.392], [6.963, 10.147, 2.373], [10.348, 8.153, 9.618], [6.511, 7.826, 3.709], [4.976, 7.254, 11.021], [10.407, 10.747, 9.358], [1.482, 1.844, 3.012], [8.766, 4.407, 0.881], [0.196, 3.606, 4.465], [7.526, 7.297, 6.965], [9.21, 8.313, 3.008], [4.933, 0.22, 2.393], [9.448, 2.645, 6.68], [9.793, 6.872, 5.767], [9.647, 0.006, 6.941], [2.326, 2.517, 5.544], [0.814, 5.628, 8.752], [9.543, 6.096, 8.229], [0.612, 3.554, 7.136], [6.024, 11.075, 0.171], [9.161, 1.21, 4.539], [4.247, 1.112, 10.807], [1.241, 4.487, 11.281], [11.523, 7.444, 3.961], [3.206, 5.806, 9.811], [5.451, 2.475, 1.068], [1.155, 7.113, 10.978], [7.079, 8.631, 9.976], [5.843, 9.038, 7.626], [10.754, 5.662, 10.549], [8.096, 4.865, 6.471], [6.694, 1.37, 10.207], [2.678, 7.817, 7.71], [7.178, 2.801, 7.993], [8.384, 6.325, 10.544], [4.643, 9.585, 4.791], [5.109, 7.234, 5.724], [7.897, 10.585, 8.495], [7.178, 2.724, 5.366], [0.88, 9.494, 8.594], [3.501, 5.361, 0.817], [5.242, 6.486, 8.13], [3.312, 0.175, 4.767], [10.902, 3.27, 2.068], [8.113, 3.606, 10.226], [0.535, 5.889, 6.083], [1.553, 4.367, 2.255], [6.952, 1.691, 3.022], [9.02, 1.266, 9.175], [4.424, 9.506, 1.644], [7.518, 7.75, 0.955], [0.284, 8.389, 6.388], [2.41, 9.747, 3.516], [8.694, 3.607, 3.395], [11.213, 7.758, 1.352], [4.332, 2.46, 3.489], [11.556, 1.375, 5.806], [6.471, 5.427, 11.542], [3.869, 7.604, 3.284]], "Si": [[5.035, 8.06, 4.337], [2.292, 4.28, 0.822], [7.756, 2.253, 9.407], [7.954, 3.283, 6.664], [0.704, 5.689, 10.372], [7.957, 4.814, 11.255], [5.424, 1.754, 2.514], [0.74, 2.746, 5.748], [0.759, 8.226, 0.397], [0.605, 3.24, 2.936], [8.022, 2.288, 4.05], [9.617, 4.263, 2.248], [1.19, 5.05, 7.291], [4.327, 2.556, 11.559], [9.244, 11.474, 8.506], [1.569, 8.9, 7.244], [5.94, 7.519, 7.084], [9.95, 1.264, 5.977], [11.342, 9.471, 9.672], [3.16, 8.81, 2.41], [11.378, 7.15, 5.545], [6.574, 9.74, 8.89], [5.59, 0.246, 10.55], [10.478, 7.319, 2.724], [9.804, 6.644, 9.707], [5.584, 10.629, 1.653], [8.753, 6.276, 6.836], [3.152, 10.273, 4.876]]}}, "structure_relaxed_by_dft": {"cubic_cell_side_angstrom": 11.648, "positions_angstrom": {"Ge": [[3.496, 6.314, 8.191], [6.714, 7.363, 11.109], [7.541, 8.502, 2.508], [4.482, 5.518, 11.029], [2.891, 1.719, 4.108]], "O": [[2.047, 8.438, 1.306], [2.37, 9.909, 6.251], [4.692, 3.779, 10.538], [2.818, 5.076, 7.157], [0.254, 9.505, 11.165], [10.011, 5.745, 2.667], [2.884, 2.798, 0.609], [5.428, 10.786, 9.356], [6.943, 10.135, 2.386], [10.315, 8.127, 9.584], [6.473, 7.781, 3.674], [4.976, 7.259, 10.99], [10.365, 10.713, 9.316], [1.484, 1.841, 3.013], [8.738, 4.405, 0.885], [0.169, 3.593, 4.464], [7.511, 7.28, 6.935], [9.187, 8.286, 3.019], [4.889, 0.222, 2.376], [9.426, 2.627, 6.635], [9.79, 6.846, 5.749], [9.62, 11.635, 6.899], [2.328, 2.541, 5.534], [0.809, 5.625, 8.732], [9.499, 6.058, 8.206], [0.593, 3.54, 7.133], [6.002, 11.044, 0.167], [9.15, 1.187, 4.498], [4.211, 1.107, 10.773], [1.243, 4.495, 11.28], [11.52, 7.433, 3.946], [3.191, 5.813, 9.813], [5.444, 2.464, 1.046], [1.138, 7.117, 10.936], [7.077, 8.62, 9.924], [5.803, 9.003, 7.593], [10.717, 5.641, 10.528], [8.076, 4.847, 6.414], [6.659, 1.371, 10.175], [2.687, 7.781, 7.68], [7.156, 2.806, 7.96], [8.342, 6.311, 10.514], [4.641, 9.551, 4.777], [5.087, 7.187, 5.708], [7.855, 10.566, 8.436], [7.153, 2.683, 5.337], [0.893, 9.459, 8.591], [3.506, 5.371, 0.847], [5.249, 6.441, 8.119], [3.329, 0.194, 4.775], [10.879, 3.26, 2.053], [8.093, 3.596, 10.198], [0.571, 5.871, 6.057], [1.555, 4.374, 2.286], [6.94, 1.659, 2.987], [8.985, 1.261, 9.132], [4.423, 9.459, 1.649], [7.522, 7.76, 0.941], [0.293, 8.37, 6.383], [2.408, 9.745, 3.513], [8.668, 3.587, 3.384], [11.169, 7.723, 1.34], [4.337, 2.475, 3.478], [11.544, 1.35, 5.785], [6.437, 5.408, 11.537], [3.819, 7.569, 3.292]], "Si": [[5.007, 8.016, 4.324], [2.296, 4.291, 0.853], [7.724, 2.249, 9.374], [7.93, 3.268, 6.623], [0.703, 5.681, 10.352], [7.917, 4.795, 11.232], [5.41, 1.75, 2.494], [0.736, 2.738, 5.743], [0.743, 8.218, 0.397], [0.6, 3.233, 2.938], [8.002, 2.257, 4.02], [9.593, 4.251, 2.246], [1.196, 5.029, 7.279], [4.305, 2.554, 11.518], [9.208, 11.44, 8.462], [1.583, 8.878, 7.236], [5.922, 7.481, 7.063], [9.936, 1.243, 5.937], [11.306, 9.449, 9.646], [3.142, 8.787, 2.412], [11.374, 7.13, 5.528], [6.54, 9.718, 8.846], [5.555, 0.245, 10.516], [10.456, 7.299, 2.725], [9.771, 6.619, 9.676], [5.564, 10.6, 1.651], [8.732, 6.253, 6.8], [3.158, 10.258, 4.874]]}}, "run_times": ["melt and quench on the learned potential PET-MAD-S 1.6 (with VASP's single points, to correct its pressure), 6 runs (99 atoms): 6,805 to 8,438 s each on 4 vCPUs (AMD EPYC).", "r²SCAN+rVV10 relaxation in VASP, 6 runs (99 atoms): 420 to 980 s each on 16 vCPUs (AMD EPYC).", "r²SCAN response to a field in VASP, 4 runs (99 atoms): 1,297 to 1,953 s each on 16 vCPUs (AMD EPYC).", "r²SCAN+rVV10 force constants in VASP, 4 runs (99 atoms): 643 to 1,640 s each on 16 vCPUs (AMD EPYC).", "r²SCAN+rVV10 elastic constants in VASP, 6 runs (99 atoms): 1,588 to 2,943 s each on 16 vCPUs (AMD EPYC).", "HSE06 levels in VASP, 4 runs (99 atoms): 151 to 218 s each on 16 vCPUs (AMD EPYC).", "r²SCAN optical spectrum in VASP, 4 runs (99 atoms): 483 to 1,256 s each on 16 vCPUs (AMD EPYC, Intel Xeon).", "r²SCAN response to a field in VASP (again, by damped steps, as the Born charges had missed their sum rule), 3 runs (99 atoms): 1,747 to 2,815 s each on 16 vCPUs (AMD EPYC, Intel Xeon)."]}